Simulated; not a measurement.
{"formula": "CmH2Cl", "space_group": "P-3m1", "property": "relaxed structure and formation energy", "method": {"name": "r²SCAN+rVV10", "program": "dft", "known_error": "On compounds of Pa to Cm in our tests, with or without rVV10, it missed over 50 measured formation enthalpies by 0.07 to 0.08 eV per atom and 147 volumes by 2.2% on average."}, "notes": ["DFT took every step of the relaxation. No distortion of lower symmetry was looked for, except any that an order of spins or orbitals brings, so the crystal may be unstable against one.", "The values with spin–orbit coupling rest on a further run, with no atom moved and the spins started along c. All the others leave it out. With Pa to Cm we haven't tested the coupling's effect on the formation energy against measurement, and it can differ much between functionals and between programs.", "The hull is built from a list of measured and predicted phases of these elements, in the same method. Most of those were relaxed by a learned potential and then loosely by DFT, which in a few left the potential's cell as it was.", "In our tests the cohesive energies of Th to Cm missed by up to 1 eV per atom.", "The density takes Cm's mass number as 247.", "The formation energy leaves out zero-point energy, which matters with so much hydrogen.", "A label such as H1 counts that element's sites, in the structure's order.", "Our list of phases has no other structure of this formula, so none was compared.", "Nearly all the compounds of Cm from which the hull is built are copies of like elements' compounds, so a missing competing phase is likelier than usual.", "Curium has no stable isotope, so this crystal is radioactive.", "Its gap is called direct or indirect in the zone of the magnetic cell, which is twice as large as the crystal's primitive cell and folds its bands.", "The gap in r²SCAN+rVV10 is typically 20 to 30% too narrow, by our tests.", "r²SCAN+rVV10 can choose the wrong magnetic order, or give one to a crystal that really has none."], "structure": {"cell": {"a": 3.795, "c": 9.836}, "sites": [["Cm", "2d", "1/3", "2/3", 0.1675], ["H", "2c", 0, 0, 0.1434], ["H", "2d", "1/3", "2/3", 0.9377], ["Cl", "2d", "1/3", "2/3", 0.65]], "relaxed_in": "r²SCAN+rVV10", "before_relaxation": {"source": "a guess, made by putting other elements into another crystal's structure, with its cell estimated from like compounds, by learned potentials and a fit to DFT's volumes", "space_group": "P-3m1", "cell": {"a": 3.839, "c": 10.266}, "sites": [["Cm", "2d", "1/3", "2/3", 0.1625], ["H", "2c", 0, 0, 0.1395], ["H", "2d", "1/3", "2/3", 0.9395], ["Cl", "2d", "1/3", "2/3", 0.6635]]}}, "values": {"formation_energy_eV_per_atom": -1.333, "energy_above_hull_meV_per_atom": 0, "cohesive_energy_eV_per_atom": 3.86, "band_gap_eV": 1.91, "gap_is_direct": false, "least_direct_gap_eV": 2.11, "density_g_per_cm3": 7.7, "volume_Å3_per_atom": 15.34, "magnetic_order": "antiferromagnetic", "kind_of_order_is_decided_in_this_method": true, "net_moment_μB_per_formula_unit": 0.0, "formation_energy_with_spin_orbit_eV_per_atom": -1.322, "band_gap_with_spin_orbit_eV": 1.83, "dimensions_of_bonding": 2, "is_polar": false, "nearest_neighbours_Å": {"Cm–H": 2.2, "H–Cl": 2.83}, "neighbours": {"Cm": "7 H (3 at 2.20, 1 at 2.26 and 3 at 2.42 Å) and 3 Cl at 2.83 Å", "H1": "3 Cm at 2.20 Å", "H2": "4 Cm (1 at 2.26 and 3 at 2.42 Å)", "Cl": "1 H at 2.83 Å and 3 Cm at 2.83 Å"}, "shortest_distances_of_other_pairs_Å": {"Cm–Cm": 3.8}, "lowest_mixture_of_other_formulas": [{"formula": "CmHCl2", "space_group": "P6_3/mmc", "share_of_atoms": 0.5, "formation_energy_eV_per_atom": -2.001, "structure_is_by_analogy": true}, {"formula": "CmH3", "space_group": "P6_3cm", "share_of_atoms": 0.5, "formation_energy_eV_per_atom": -0.627, "structure_is_by_analogy": true}], "energy_above_that_mixture_meV_per_atom": -19}, "notes_on_the_results": {"notes": ["Through its 7 H and 3 Cl, Cm shares faces with 6 Cm, and edges with 3 Cm.", "The strongest bonds, judged by their lengths, form layers, and the shortest contact between those is Cl–Cl at 3.68 Å.", "The formation energy is relative to antiferromagnetic distorted double hcp Cm, H₂ molecules and Cl₂ molecules.", "The relaxed crystal is itself among the listed phases, one built by analogy with a form of SmH₂Cl."]}, "run_times": {"relaxation_and_ground_state": ["r²SCAN+rVV10 single point, 8 runs (spin-polarised): from 19 s (8 atoms, 72 k-points) to 50 s (8 atoms, 400 k-points) on 4 vCPUs (Intel Xeon), summing to 3.7 min.", "r²SCAN+rVV10 single point, 5 runs (spin-polarised, light settings): from 9 s (16 atoms, 96 k-points) to 27 s (32 atoms, 36 k-points) on 16 vCPUs (Intel Xeon), summing to 71 s.", "r²SCAN+rVV10 relaxation, 3 runs (spin-polarised): from 19 s (8 atoms, 400 k-points, 2 steps) to 68 s (16 atoms, 200 k-points, 4 steps) on 16 vCPUs (Intel Xeon), summing to 2.2 min.", "r²SCAN+rVV10 single point with band energies, 3 runs (16 atoms, spin-polarised): from 14 s (36 k-points, bands at 12 k-points) to 48 s (200 k-points, bands at 99 k-points) on 16 vCPUs (Intel Xeon), summing to 89 s.", "r²SCAN+rVV10+SOC single point with band energies (16 atoms, 36 k-points, bands at 12 k-points): 92 s on 16 vCPUs (Intel Xeon).", "Together these used 2.0 vCPU-hours."]}}